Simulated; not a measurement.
{"formula": "Sr5AgGa2", "space_group": "I4/mcm", "property": "surface energy and work function", "of": {"face": "(0 0 1)", "termination": "half a plane of Ag, with 2 Sr at 1.79 Å beneath it as cut"}, "method": {"name": "r²SCAN on a slab", "program": "dft", "known_error": "In our r²SCAN tests, work functions were 0.2 eV too low on average and up to 0.7 (37 faces of 16 crystals), and five elements' mean surface energies within 21% of measurement; compounds' are untested."}, "notes": ["The surface stress is rough: in our test on one face of a metal, it went from 0.8 to 1.9 N/m with the mesh and the thickness.", "The cut leaves half of one plane on each side, and a face that ends in a whole plane can have very different values.", "The cut breaks 14.5 Sr–Ag (3.55 to 4.14 Å) and 5.8 Sr–Sr (4.00 Å) bonds per nm², for the two new faces together.", "The slab is bare and stoichiometric. A learned potential (PET-OMat) chose its cut and starting positions, from which r²SCAN relaxed it. A reconstruction may have been missed, and no other thickness was tried."], "values": {"surface_energy_J_per_m2": 0.42, "work_function_eV": 2.74, "tensile_surface_stress_averaged_over_directions_N_per_m": -0.7, "outer_atoms_move_out_from_slab_middle_A": {"Ag": -0.92}}, "structure": {"cell": {"a": 8.306, "c": 16.568}, "sites": [["Sr", "4c", 0, 0, 0], ["Sr", "16l", 0.1738, 0.6738, 0.1422], ["Ag", "4a", 0, 0, 0.25], ["Ga", "8h", 0.3925, 0.8925, 0]], "relaxed_in": "r²SCAN", "starting_structure": "a calculated one from the Alexandria database", "slab": {"atoms": 32, "thickness_A": 16.6, "surface_cell": {"a": 8.31, "b": 8.31, "gamma": 90.0}}}, "ground_state": {"method": "r²SCAN", "program": "dft", "energy_above_hull_meV_per_atom": 22, "magnetic_order": "none"}, "notes_on_the_results": {"notes": ["Another cut of this face gives 0.43 J/m², as the mean of its two sides."]}, "run_times": {"this_property": ["The learned potential PET-OMat, first guess at the structure, which DFT may not use (16 atoms): 10 s on 4 vCPUs (AMD EPYC).", "The learned potential PET-OMat, screening and relaxations of candidate slabs, 3 runs (at most 112 atoms): from 79 s (1 face) to 5.5 min (14 faces) on 16 vCPUs (AMD EPYC), summing to 8.2 min.", "r²SCAN relaxation in a fixed cell, 6 runs (cell with vacuum): from 52 s (32 atoms, 25 k-points, 4 steps) to 6.5 min (64 atoms, 12 k-points, 7 steps) on 16 vCPUs (Intel Xeon), summing to 16 min.", "r²SCAN single point, 10 runs: from 35 s (32 atoms, 49 k-points, cell with vacuum) to 4.0 min (64 atoms, 24 k-points, cell with vacuum) on 16 vCPUs (Intel Xeon), summing to 21 min.", "Together these used 12 vCPU-hours.", "These runs were for 6 cuts of its faces together."]}}